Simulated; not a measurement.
{"formula": "Mg2Zr5O12", "space_group": "P-1", "property": "Bader charges", "method": {"name": "r²SCAN, with Bader's analysis of the density", "program": "our DFT code", "known_error": "In our tests on over 100 crystals, our DFT code's and VASP's mean charges of an element differed by 0.01 e in the median, and by about 0.3 e at most, in perchlorates, where our DFT code's match a calculation with all the electrons."}, "notes": ["Sites are numbered by element in the order of the structure's list, and are given only where an element's atoms differ by 0.05 e or more.", "A Bader charge is not an oxidation state: in a salt it's usually smaller, and in an alloy it also counts how the atoms share the space.", "Our own script averages the atoms' charges, and gives any maximum of the density on a bond between two like atoms of a non-metal or metalloid to those atoms.", "The remaining notes are on the crystal's structure and ground state.", "The gap in r²SCAN is typically 20 to 30% too narrow, by our tests."], "structure": {"cell": {"a": 6.071, "b": 6.171, "c": 12.417, "alpha": 99.52, "beta": 99.45, "gamma": 98.89}, "sites": [["Mg", "2i", 0.0965, 0.1372, 0.4097], ["Mg", "2i", 0.3614, 0.6789, 0.9538], ["Zr", "2i", 0.1135, 0.1457, 0.9116], ["Zr", "2i", 0.1784, 0.3908, 0.6808], ["Zr", "2i", 0.2011, 0.3858, 0.1798], ["Zr", "2i", 0.3646, 0.6998, 0.4491], ["Zr", "2i", 0.4868, 0.9929, 0.7523], ["O", "2i", 0.0529, 0.413, 0.8356], ["O", "2i", 0.0727, 0.8129, 0.4594], ["O", "2i", 0.0786, 0.8197, 0.9565], ["O", "2i", 0.0868, 0.4187, 0.3397], ["O", "2i", 0.1635, 0.064, 0.7106], ["O", "2i", 0.189, 0.0531, 0.1909], ["O", "2i", 0.3136, 0.421, 0.039], ["O", "2i", 0.3278, 0.4511, 0.5473], ["O", "2i", 0.4101, 0.674, 0.7813], ["O", "2i", 0.4265, 0.6816, 0.2847], ["O", "2i", 0.4347, 0.0829, 0.4101], ["O", "2i", 0.441, 0.1098, 0.9092]], "relaxed_in": "r²SCAN", "starting_structure": "a calculated one from the Materials Project"}, "values": {"mean_charges_e": {"Mg": 1.77, "Zr": 2.67, "O": -1.41}, "charges_of_unlike_sites_e": {"O1": -1.39, "O2": -1.44, "O3": -1.42, "O4": -1.43, "O5": -1.41, "O6": -1.35, "O7": -1.44, "O8": -1.39, "O9": -1.42, "O10": -1.38, "O11": -1.44, "O12": -1.39}, "mean_basin_volumes_Å3": {"Mg": 4.9, "Zr": 10.1, "O": 13.5}}, "ground_state": {"method": "r²SCAN", "program": "our DFT code", "energy_above_hull_meV_per_atom": 44, "magnetic_order": "none"}, "run_times": {"this_property": ["Our DFT code, r²SCAN single point with Bader charges (38 atoms, 108 k-points): 32 s on 16 vCPUs (AMD EPYC)."]}}